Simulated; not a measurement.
{"material": "amorphous Si₅₉Ge₃₂B₉ oxide", "family": "silicate glasses and oxynitrides", "design": {"base": "Si", "second": "B", "second_percent": 9, "third": "Ge", "third_percent": 32, "fourth": null, "fourth_percent": 0, "nitrogen": 0}, "nominal_atomic_percent": {"B": 3.05, "Ge": 10.83, "O": 66.16, "Si": 19.97}, "method": "One cell of this glass, which learned potentials quenched from the melt and DFT then relaxed. One cell's values scatter about the glass's. Springs kept the hot anions from pairing. So fast a quench leaves more disorder than a real glass has, and the composition may really crystallise or unmix. VASP then calculated the cells in r²SCAN+rVV10 at one k-point, without spin. A cell counts as relaxed if no force is over 0.15 eV/Å. A learned potential proposes how the ions follow a strain or a field, and directions in which it slides are pinned. That can leave one cell's modulus a fifth too high. The moduli are Voigt's averages, an upper bound. Neighbours are counted within 1.32 times the cation's usual distance to its three nearest anions, and their means are over the cations. The mean bond length averages each kind of bond's median. The formation energy is from the elements' crystals and molecules, whose runs had their own cutoff and k-meshes, with no correction. The electrons' responses are plain r²SCAN's. The spectrum is of independent electrons on a finer mesh, with the empty bands raised by HSE06's shift. Tauc's line is fitted where α is 30,000 to 200,000 per cm, and no gap is given where it ends well below the cells' lowest transitions. The index is at 633 nm, from ε∞ in a finite field, with that spectrum's dispersion.", "check_against_measurements": {"summary": "Against measurements on dense films and bulk glasses of oxides and oxynitrides, this method's mean error, and its root-mean-square error in a change, were: density 1% low and 5% (45 cases); Young's modulus 18% low and 21% (29 cases); index 1% high and 3% (34 cases); dielectric constant κ 3% low and 37% (76 cases); Tauc gap 13% low and 23% (31 cases, and 1 with no value). Over amorphous materials of all sorts, they were 1% high and 2% for 50 bond lengths, and 1% high and 13% for 53 coordination numbers. No formation energy or thermal conductivity was compared.", "properties": {"density": {"bar": "met", "least_change_taken_as_resolved": "12%"}, "Young's modulus": {"bar": "missed, with an error in a change of 21% (23% among films), against a bar of 11% and 64% for predicting no change", "least_change_taken_as_resolved": "26%"}, "refractive index": {"bar": "missed, with an error in a change of 4.1% among films, against a bar of 3.5% and 19% for predicting no change", "least_change_taken_as_resolved": "7%"}, "dielectric constant κ": {"bar": "missed, with an error in a change of 37% (45% among films), against a bar of 15% and 90% for predicting no change", "least_change_taken_as_resolved": "57%"}, "Tauc gap": {"bar": "missed, with an error in a change of 23%, against a bar of 9% and 39% for predicting no change", "least_change_taken_as_resolved": "26%"}, "mean bond length": {"bar": "missed, with an error in a change of 2.7% among films, against a bar of 2% and 22% for predicting no change", "least_change_taken_as_resolved": "4%"}, "mean coordination number": {"bar": "missed, with an error in a change of 13% (15% among films), against a bar of 10% and 69% for predicting no change", "least_change_taken_as_resolved": "17%"}}}, "atoms_in_the_cell": {"B": 4, "Ge": 11, "O": 68, "Si": 20}, "density_g_per_cm3": 2.606, "youngs_modulus_gpa": 53.44, "mean_coordination": 3.857, "mean_bond_length_angstrom": 1.638, "formation_energy_ev_per_atom": -2.532, "static_dielectric_constant": 4.244, "refractive_index": 1.497, "tauc_gap_ev": 6.537, "bulk_modulus_gpa": 31.835, "shear_modulus_gpa": 21.898, "electronic_dielectric_constant": 2.213, "hse06_gap_between_levels_at_gamma_ev": 6.183, "failures": [], "structure_from_the_learned_potential": {"cubic_cell_side_angstrom": 11.7, "positions_angstrom": {"B": [[1.835, 9.893, 9.155], [1.861, 4.367, 7.293], [4.435, 2.203, 5.709], [9.442, 2.67, 11.251]], "Ge": [[10.279, 10.54, 0.189], [2.903, 3.114, 0.645], [6.818, 1.992, 7.184], [4.496, 7.543, 4.87], [3.612, 1.657, 9.639], [11.538, 3.743, 1.104], [5.65, 4.64, 0.435], [6.274, 6.083, 6.777], [1.209, 8.854, 0.163], [6.128, 10.078, 5.822], [6.361, 8.235, 9.055]], "O": [[8.48, 0.23, 3.831], [7.209, 3.176, 8.393], [6.085, 6.237, 0.913], [5.216, 6.041, 5.391], [11.419, 7.211, 8.168], [2.487, 10.486, 5.828], [1.191, 11.062, 8.845], [8.71, 3.521, 2.852], [9.476, 6.95, 11.416], [7.805, 1.397, 1.57], [8.073, 1.723, 6.043], [3.193, 7.95, 5.951], [9.894, 11.553, 5.996], [1.184, 0.873, 6.638], [1.051, 4.909, 8.153], [9.131, 11.479, 8.529], [5.74, 11.341, 4.668], [4.162, 0.036, 9.272], [6.258, 4.395, 10.532], [10.674, 2.558, 0.137], [2.33, 9.106, 8.149], [5.427, 7.429, 10.298], [6.648, 10.869, 2.258], [3.767, 1.143, 6.303], [10.735, 0.051, 10.75], [3.924, 4.513, 0.485], [2.285, 8.596, 1.499], [1.343, 3.729, 0.242], [0.019, 9.897, 0.908], [7.887, 5.626, 6.294], [11.208, 1.372, 8.561], [11.381, 3.506, 2.824], [5.598, 5.206, 8.109], [7.327, 8.406, 0.158], [2.038, 1.876, 8.949], [6.128, 9.945, 9.363], [6.451, 0.551, 8.072], [11.018, 5.379, 10.004], [10.171, 2.102, 4.584], [4.962, 10.313, 7.102], [6.136, 7.742, 7.407], [4.628, 2.93, 9.053], [10.092, 9.331, 7.357], [0.645, 8.618, 6.161], [5.867, 8.657, 4.858], [7.717, 10.18, 6.559], [2.666, 2.583, 2.268], [0.451, 7.374, 11.34], [4.561, 0.803, 2.646], [4.158, 9.994, 2.909], [4.809, 8.51, 0.925], [5.531, 2.747, 6.303], [2.003, 9.505, 10.46], [8.038, 7.835, 9.38], [2.313, 0.788, 4.156], [4.149, 2.637, 4.453], [6.342, 3.582, 1.625], [10.109, 7.111, 5.904], [9.228, 10.907, 1.514], [9.503, 9.463, 10.786], [8.496, 3.448, 0.168], [9.941, 4.726, 4.812], [9.136, 1.963, 10.123], [10.987, 5.375, 0.955], [3.487, 1.78, 11.377], [2.629, 3.877, 6.484], [3.889, 7.424, 3.239], [10.2, 4.994, 7.444]], "Si": [[9.151, 0.973, 5.1], [7.847, 3.004, 1.59], [5.896, 7.644, 0.152], [10.987, 8.092, 6.863], [10.024, 0.76, 9.478], [5.286, 11.136, 3.104], [9.179, 10.636, 7.129], [5.411, 11.09, 8.46], [5.913, 3.923, 9.041], [3.415, 1.699, 3.368], [9.495, 5.607, 6.095], [10.944, 6.303, 11.349], [8.589, 8.16, 10.874], [2.426, 0.393, 5.723], [10.053, 3.493, 3.769], [11.304, 5.621, 8.445], [2.173, 9.063, 6.521], [8.054, 11.683, 2.294], [3.766, 8.625, 2.139], [0.997, 0.852, 8.243]]}}, "structure_relaxed_by_dft": {"cubic_cell_side_angstrom": 11.667, "positions_angstrom": {"B": [[1.819, 9.89, 9.119], [1.964, 4.329, 7.335], [4.388, 2.251, 5.71], [9.404, 2.682, 11.237]], "Ge": [[10.228, 10.503, 0.15], [2.897, 3.113, 0.623], [6.791, 1.98, 7.146], [4.485, 7.513, 4.836], [3.601, 1.637, 9.609], [11.513, 3.732, 1.102], [5.649, 4.645, 0.44], [6.237, 6.036, 6.744], [1.203, 8.832, 0.149], [6.107, 10.031, 5.808], [6.324, 8.186, 9.01]], "O": [[8.482, 0.212, 3.803], [7.206, 3.155, 8.361], [6.057, 6.246, 0.931], [5.178, 5.992, 5.356], [11.398, 7.159, 8.167], [2.464, 10.47, 5.82], [1.153, 11.041, 8.78], [8.695, 3.489, 2.879], [9.471, 6.927, 11.355], [7.787, 1.398, 1.555], [8.045, 1.69, 6.008], [3.185, 7.935, 5.917], [9.875, 11.485, 5.98], [1.158, 0.918, 6.605], [1.048, 4.851, 8.087], [9.079, 11.47, 8.503], [5.719, 11.318, 4.674], [4.126, 0.008, 9.243], [6.276, 4.384, 10.513], [10.641, 2.546, 0.148], [2.327, 9.085, 8.133], [5.385, 7.399, 10.267], [6.609, 10.843, 2.254], [3.744, 1.162, 6.292], [10.696, 0.07, 10.708], [3.918, 4.509, 0.445], [2.28, 8.591, 1.483], [1.337, 3.726, 0.205], [11.657, 9.852, 0.886], [7.849, 5.578, 6.254], [11.148, 1.414, 8.531], [11.369, 3.489, 2.824], [5.582, 5.188, 8.104], [7.317, 8.389, 0.114], [2.024, 1.884, 8.927], [6.118, 9.901, 9.326], [6.405, 0.544, 8.033], [11.021, 5.314, 9.992], [10.176, 2.076, 4.594], [4.923, 10.249, 7.079], [6.094, 7.704, 7.355], [4.639, 2.899, 9.044], [10.064, 9.293, 7.393], [0.635, 8.586, 6.161], [5.866, 8.618, 4.818], [7.693, 10.127, 6.551], [2.635, 2.597, 2.248], [0.48, 7.342, 11.272], [4.556, 0.845, 2.653], [4.124, 9.99, 2.926], [4.813, 8.539, 0.922], [5.524, 2.765, 6.264], [1.986, 9.539, 10.436], [8.004, 7.763, 9.314], [2.298, 0.794, 4.136], [4.074, 2.687, 4.453], [6.32, 3.588, 1.649], [10.062, 7.085, 5.919], [9.165, 10.846, 1.47], [9.483, 9.432, 10.681], [8.482, 3.481, 0.202], [9.936, 4.699, 4.821], [9.073, 1.974, 10.114], [10.975, 5.372, 0.972], [3.477, 1.756, 11.35], [2.839, 3.861, 6.627], [3.88, 7.405, 3.203], [10.149, 4.96, 7.451]], "Si": [[9.142, 0.946, 5.083], [7.826, 3.004, 1.61], [5.877, 7.644, 0.146], [10.952, 8.057, 6.876], [9.97, 0.788, 9.447], [5.259, 11.129, 3.11], [9.149, 10.59, 7.126], [5.379, 11.038, 8.429], [5.918, 3.9, 9.027], [3.387, 1.728, 3.357], [9.461, 5.575, 6.093], [10.935, 6.274, 11.312], [8.575, 8.122, 10.795], [2.404, 0.408, 5.707], [10.049, 3.467, 3.78], [11.283, 5.566, 8.43], [2.165, 9.041, 6.505], [8.023, 11.643, 2.273], [3.756, 8.627, 2.128], [0.967, 0.878, 8.211]]}}, "run_times": ["melt and quench on the learned potential PET-MAD-S 1.6 (with VASP's single points, to correct its pressure), 6 runs (98 to 103 atoms): 6,222 to 13,692 s each on 4 vCPUs (AMD EPYC).", "r²SCAN+rVV10 relaxation in VASP, 6 runs (98 to 103 atoms): 489 to 1,273 s each on 16 vCPUs (AMD EPYC, Intel Xeon).", "r²SCAN response to a field in VASP, 4 runs (98 to 103 atoms): 2,041 to 2,635 s each on 16 vCPUs (AMD EPYC).", "r²SCAN+rVV10 force constants in VASP, 4 runs (98 to 103 atoms): 999 to 2,065 s each on 16 vCPUs (AMD EPYC).", "r²SCAN+rVV10 elastic constants in VASP, 6 runs (98 to 103 atoms): 1,487 to 3,022 s each on 16 vCPUs (AMD EPYC, Intel Xeon).", "HSE06 levels in VASP, 4 runs (98 to 103 atoms): 219 to 275 s each on 16 vCPUs (AMD EPYC).", "r²SCAN optical spectrum in VASP, 4 runs (98 to 103 atoms): 737 to 1,140 s each on 16 vCPUs (AMD EPYC).", "r²SCAN response to a field in VASP (again, by damped steps, as the Born charges had missed their sum rule) (100 atoms): 3,167 s on 16 vCPUs (AMD EPYC)."]}